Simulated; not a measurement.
{"formula": "Ni(IO3)2·2H2O", "space_group": "Pbca", "property": "refractive index and optical absorption", "method": {"name": "r²SCAN+rVV10 by independent particles, moved to HSE06's gap, without excitons, local fields, phonons or spin–orbit coupling", "program": "dft", "known_error": "We have no test on magnets, and in our tests on 54 other crystals with direct gaps over 1.2 eV, it missed the refractive index measured below the gap by 3% on average."}, "notes": ["In a magnet one shift for all transitions is crude, and those within an ion's own shell, which colour many such crystals, are missing. Local fields would lower the index and the absorption most for light polarised perpendicular to its layers. In our tests on four layered semiconductors, that index less the one within the layers was 0.2 to 0.6 too high, so a large birefringence may be half the real one, and a small one many times too small or of the wrong sign. If p, d or f levels of I form a band edge, spin–orbit coupling mixes them, which can brighten a weak or forbidden transition, though not one that parity forbids, and can shrink the spread between polarisations.", "Spin–orbit coupling, which is left out, narrows the band gap by an estimated 0.08 eV, and may move the onsets by as much.", "The onsets share the error of HSE06's gap. In our tests on 44 magnetic insulators of 3d metals, HSE06 missed the measured gap, mostly an edge of absorption, by 0.7 eV on average, and was usually too wide.", "The remaining notes are on the crystal's structure and ground state.", "Without a U, the gap in r²SCAN+rVV10 of a compound with moments on an open d shell can be several times too narrow.", "r²SCAN+rVV10 can choose the wrong magnetic order, or give one to a crystal that really has none."], "structure": {"cell": {"a": 6.508, "b": 9.048, "c": 11.988}, "sites": [["Ni", "4a", 0, 0, 0], ["H", "8c", 0.2743, 0.0669, 0.1473], ["H", "8c", 0.249, 0.6053, 0.645], ["I", "8c", 0.2149, 0.2252, 0.3649], ["O", "8c", 0.0527, 0.7104, 0.4492], ["O", "8c", 0.1725, 0.7222, 0.2265], ["O", "8c", 0.1758, 0.0761, 0.8719], ["O", "8c", 0.2413, 0.0183, 0.5971]], "relaxed_in": "r²SCAN+rVV10", "starting_structure": "a measured one from the Crystallography Open Database"}, "values": {"refractive_index_at_long_wavelengths": 1.86, "electronic_permittivity": 3.46, "refractive_index_at_589_nm": 1.9, "refractive_index_at_589_nm_by_polarisation": {"along a": 1.85, "along b": 1.92, "along c": 1.93}, "birefringence_at_long_wavelengths": 0.082, "birefringence_at_589_nm": 0.087, "abbe_number": 30, "onset_of_direct_absorption_at_1_per_μm_eV": 4.25, "onset_above_band_gap_eV": 0.43, "onset_of_direct_absorption_at_10_per_μm_eV": 5.15, "direct_absorption_at_589_nm_per_μm": 0, "efficiency_of_an_ideal_solar_cell_0.5_μm_thick_by_direct_absorption_percent": 0.0}, "ground_state": {"method": "r²SCAN+rVV10", "program": "dft", "energy_above_hull_meV_per_atom": 0, "magnetic_order": "antiferromagnetic"}, "notes_on_the_results": {"notes": ["Every transition is moved up by 1.50 eV, which makes the least direct gap 3.82 eV, as in HSE06. That is also its band gap.", "The transition across r²SCAN+rVV10's least direct gap, at Γ, is forbidden or nearly so: its Kane energy 2|p|²/m is under 0.01 eV. The first transition at that point whose mean Kane energy is 1 eV or more lies 1.44 eV higher.", "Direct absorption that is under 1 per μm, but can still matter in a thick piece, begins at the least direct gap of 3.82 eV.", "Some polarisation reaches 1 per μm at 4.20 eV, and at 4.39 eV all of them do, a spread of 0.18 eV. By axis, it is first reached at 4.39 eV along a, 4.20 eV along b and 4.33 eV along c.", "Up to 11 eV, the mean ε₂, smoothed by 0.1 eV, has peaks of 4.2 at 7.2 eV and 3.0 at 10.0 eV."]}, "run_times": {"this_property": ["HSE06 single point with band energies (60 atoms, 18 k-points, bands at 6 k-points, spin-polarised): 2.0 min on 32 vCPUs (AMD EPYC).", "r²SCAN+rVV10 single point with independent-particle optics (60 atoms, 60 k-points, 30-point k-mesh for the optics, 388 bands, k·p interpolation between the k-points, spin-polarised): 3.3 min on 16 vCPUs (AMD EPYC).", "r²SCAN+rVV10 single point with independent-particle optics (60 atoms, 60 k-points, 1 k-point for the optics, 101 empty bands, spin-polarised): 3.5 min on 16 vCPUs (AMD EPYC).", "Together these used 2.9 vCPU-hours."]}}